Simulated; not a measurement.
{"formula": "C7H13Cl3HgN2", "space_group": "Cc", "property": "refractive index and optical absorption", "method": {"name": "r²SCAN+rVV10 by independent particles, moved to HSE06's gap, without excitons, local fields, phonons or spin–orbit coupling", "program": "dft", "known_error": "In our tests on 54 crystals with direct gaps over 1.2 eV, it missed the refractive index measured below the gap by 3% on average, while Abbe numbers were about a quarter too high, and absorption near the edge was often only half the measured."}, "notes": ["Local fields would lower the index and the absorption most for light polarised perpendicular to its chains. If p, d or f levels of Hg form a band edge, spin–orbit coupling mixes them, which can brighten a weak or forbidden transition, though not one that parity forbids, and can shrink the spread between polarisations.", "The onsets rest on HSE06's gap, which is too narrow in such halides, and leave out excitons, which lower a real edge and so take back part of that error. In our tests on five, that gap lay from 1.5 eV under the measured edge of absorption to 0.3 above it.", "The remaining notes are on the crystal's structure and ground state.", "The gap in r²SCAN+rVV10 is typically 20 to 30% too narrow, by our tests."], "values": {"refractive_index_at_long_wavelengths": 1.7, "electronic_permittivity": 2.89, "refractive_index_at_589_nm": 1.73, "refractive_index_at_589_nm_by_polarisation": {"at 31° from c": 1.65, "at 12° from a": 1.75, "along b": 1.79}, "birefringence_at_long_wavelengths": 0.123, "birefringence_at_589_nm": 0.132, "abbe_number": 32, "onset_of_direct_absorption_at_1_per_μm_eV": 4.54, "onset_above_band_gap_eV": 0.06, "onset_of_direct_absorption_at_10_per_μm_eV": 4.86, "direct_absorption_at_589_nm_per_μm": 0, "efficiency_of_an_ideal_solar_cell_0.5_μm_thick_by_direct_absorption_percent": 0.0}, "structure": {"cell": {"a": 16.46, "b": 10.576, "c": 7.331, "beta": 108.63}, "sites": [["N", "4a", 0, 0.1348, 0], ["N", "4a", 0.1068, 0.2012, 0.9151], ["H", "4a", 0.0216, 0.3341, 0.9807], ["H", "4a", 0.0193, 0.0643, 0.4797], ["H", "4a", 0.0953, 0.2695, 0.5598], ["H", "4a", 0.1587, 0.0204, 0.8754], ["H", "4a", 0.1429, 0.3828, 0.8777], ["H", "4a", 0.1885, 0.174, 0.6381], ["H", "4a", 0.1858, 0.4632, 0.6055], ["H", "4a", 0.2108, 0.3576, 0.4442], ["H", "4a", 0.2293, 0.2746, 0.9609], ["H", "4a", 0.2797, 0.3698, 0.6853], ["H", "4a", 0.3663, 0.3651, 0.4052], ["H", "4a", 0.4157, 0.2786, 0.6205], ["H", "4a", 0.4161, 0.4473, 0.6253], ["Hg", "4a", 0.3849, 0.0729, -0.0088], ["C", "4a", 0.0402, 0.2376, 0.9682], ["C", "4a", 0.0414, 0.0295, 0.9631], ["C", "4a", 0.109, 0.0712, 0.9109], ["C", "4a", 0.1621, 0.2671, 0.6531], ["C", "4a", 0.1646, 0.2874, 0.8604], ["C", "4a", 0.2129, 0.3704, 0.5933], ["C", "4a", 0.419, 0.3641, 0.5407], ["Cl", "4a", 0.2878, 0.0886, 0.3131], ["Cl", "4a", 0.4026, 0.2972, 0.0384], ["Cl", "4a", 0.497, 0.0449, 0.7758]], "relaxed_in": "r²SCAN+rVV10", "starting_structure": "a measured one from the Crystallography Open Database"}, "ground_state": {"method": "r²SCAN+rVV10", "program": "dft", "energy_above_hull_meV_per_atom": 170, "magnetic_order": "none"}, "notes_on_the_results": {"notes": ["Every transition is moved up by 0.88 eV, which makes the least direct gap 4.49 eV, as in HSE06. That is also its band gap, to within 0.02 eV.", "The transition across r²SCAN+rVV10's least direct gap, at Γ, is weak: its Kane energy 2|p|²/m is 0.13 eV, as a mean over polarisations. The first transition at that point whose mean Kane energy is 1 eV or more lies 0.34 eV higher.", "Some polarisation reaches 1 per μm at 4.50 eV, and at 4.83 eV all of them do, a spread of 0.33 eV. The first polarisation lies nearly perpendicular to the bc plane and the last along b, 90° apart.", "Up to 11 eV, the mean ε₂, smoothed, has peaks of 1.3 at 5.3 eV, 3.8 at 6.8 eV, 1.8 at 7.3 eV and 1.9 at 8.3 eV.", "The remaining notes are on the crystal's structure and ground state.", "Its volume ends 7% smaller than in the measured structure from which it began. The calculation leaves out thermal and zero-point expansion."]}, "run_times": {"this_property": ["HSE06 single point with band energies (52 atoms, 9 k-points, bands at 5 k-points): 66 s on 16 vCPUs (AMD EPYC).", "r²SCAN+rVV10 single point with independent-particle optics, 2 runs (52 atoms, 32 k-points): 40 s (1 k-point for the optics, 83 empty bands) and 10 min (138 empty bands) on 16 vCPUs (AMD EPYC).", "Together these used 3.1 vCPU-hours."]}}